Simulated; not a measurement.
{"formula": "BaAlTaO5", "space_group": "C2/c", "property": "dielectric response", "method": {"name": "r²SCAN perturbation theory, at 0 K", "program": "dft", "known_error": "In our tests against measurements, in r²SCAN, electronic permittivities under 5, in transition metals' compounds, were typically 10% off (4 crystals), and static ones under 20 were 4% off (85, mostly measured at room temperature)."}, "notes": ["The indices and the reflectance, at normal incidence, hold well below the gap and above the vibrations, and the polarisability is by Clausius and Mossotti's relation. A single permittivity is a mean over directions, and the single index and the reflectance follow from the mean electronic permittivity. The principal indices are listed lowest first, and the birefringence is their spread.", "Tensors have x along a and y in the plane of a and b, and a Born tensor is that of the atom at its site's listed position, with a row for each direction of the field. An element's sites are numbered in the structure's order.", "The listed frequencies are harmonic, at Γ and transverse, with each degenerate set given once. Stability away from Γ wasn't calculated.", "The values leave out spin–orbit coupling.", "The remaining notes are on the crystal's structure and ground state.", "In a wide-gap oxide of Ti, V, Nb, Ta, Mo or W, the gap in r²SCAN is typically 0 to 15% below the measured edge of absorption, by our tests."], "values": {"static_permittivity": 19.1, "electronic_permittivity": 3.79, "ionic_permittivity": 15.3, "refractive_index": 1.95, "principal_refractive_indices": [1.925, 1.931, 1.987], "birefringence": 0.063, "reflectance_below_the_gap": 0.103, "electronic_polarisability_Å3_per_formula_unit": 13.0, "static_permittivity_tensor": [[19.8, 0, -6.6], [0, 11.7, 0], [-6.6, 0, 25.7]], "electronic_permittivity_tensor": [[3.71, 0, -0.04], [0, 3.73, 0], [-0.04, 0, 3.94]], "born_charges_e": [{"site": "Ba", "mean": 2.68, "tensor": [[2.71, 0, 0.32], [0, 2.95, 0], [0.39, 0, 2.38]]}, {"site": "Al", "mean": 3.14, "tensor": [[3.0, 0, 0.53], [0, 3.54, 0], [-0.04, 0, 2.88]]}, {"site": "Ta", "mean": 6.79, "tensor": [[6.44, 0, -0.78], [0.36, 5.88, 0.06], [-0.53, 0.79, 8.06]]}, {"site": "O1", "mean": -2.99, "tensor": [[-1.93, 0, 1.93], [0, -1.79, 0], [1.81, 0, -5.25]]}, {"site": "O2", "mean": -2.36, "tensor": [[-1.88, -0.06, -0.03], [-0.06, -3.12, -0.68], [0.05, -0.7, -2.09]]}, {"site": "O3", "mean": -2.45, "tensor": [[-3.23, -0.66, -0.97], [-0.68, -2.17, -0.3], [-0.87, -0.34, -1.94]]}], "infrared_active_frequencies_cm-1": [55, 116, 127, 151, 180, 183, 223, 240, 258, 270, 281, 316, 347, 372, 407, 416, 441, 485, 494, 552, 629, 655, 660, 737], "permittivity_that_each_adds": [1.11, 1.82, 0.05, 1.32, 3.43, 0.13, 0.05, 0.07, 1.46, 0.34, 1.31, 1.08, 0.03, 0.44, 0.11, 0.39, 0.01, 0.01, 0.31, 0.77, 0.51, 0.44, 0.09, 0.01], "other_optical_frequencies_cm-1": [55, 98, 134, 143, 236, 250, 283, 298, 342, 355, 381, 433, 473, 487, 517, 525, 668, 682, 691, 811, 923], "highest_polar_longitudinal_frequency_cm-1": 823}, "structure": {"cell": {"a": 7.047, "b": 9.353, "c": 7.521, "beta": 114.51}, "sites": [["Ba", "4e", 0, 0.3323, 0.25], ["Al", "4e", 0, 0.6897, 0.25], ["Ta", "4a", 0, 0, 0], ["O", "4e", 0, 0.056, 0.25], ["O", "8f", 0.0854, 0.1986, 0.6051], ["O", "8f", 0.2043, 0.4282, 0.8985]], "relaxed_in": "r²SCAN", "starting_structure": "a calculated one from the Alexandria database"}, "ground_state": {"method": "r²SCAN", "program": "dft", "energy_above_hull_meV_per_atom": 39, "magnetic_order": "none"}, "notes_on_the_results": {"notes": ["Of the 15.3 that the ions add to the mean permittivity, 3.43 comes from the vibration at 180 cm⁻¹ (kinetic energy 51% O and 37% Ta), 1.82 from that at 116 cm⁻¹ (66% Ta, 19% Ba and 11% O) and 1.46 from that at 258 cm⁻¹ (73% O and 23% Ta). The lowest vibration that adds 0.1 or more is at 55 cm⁻¹ (59% Ba and 31% Ta), and adds 1.11. The polar vibrations' mean frequency, weighted by what each adds and taken over inverse squares, is 143 cm⁻¹.", "The lowest optical vibration's kinetic energy is 59% Ba and 31% Ta, and the highest one's 95% O.", "The structure's symmetry forbids piezoelectricity."]}, "run_times": {"this_property": ["r²SCAN DFPT Γ-point phonons, permittivity and Born charges with their ground state (16 atoms, 45 k-points, further k-points of its own for the field's response): 24 s on 16 vCPUs (AMD EPYC)."]}}